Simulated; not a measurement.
{"formula": "Ca2AlSn2", "space_group": "C2/m", "property": "electric field gradients and quadrupole couplings", "method": {"name": "r²SCAN", "program": "dft", "known_error": "In our tests on 74 crystals, 83 quadrupole couplings of various elements lay typically 10% from the measured ones, and within 25% four times in five, though small ones can be far off."}, "notes": ["The gradients are for atoms at rest. Vzz is the tensor's principal value of largest size. A coupling is the size of eQVzz/h, for the isotope's tabulated quadrupole moment Q (Stone, IAEA, INDC(NDS)-0833, 2021). A site's number counts its element's sites in the structure's order.", "Spin–orbit coupling is left out, which can move the gradients at and beside Sn. In our tests it moved some heavy elements' by next to nothing, and Bi's in Bi₂Se₃ by over half."], "caution": "Some of these results are doubtful; see the notes after them.", "values": {"sites": {"Ca1": {"Vzz_1e21_V_per_m2": 1.23, "asymmetry": 0.47, "isotope": "43Ca", "quadrupole_coupling_size_MHz": 1.22, "highest_NQR_line_MHz": 0.255}, "Ca2": {"Vzz_1e21_V_per_m2": -0.95, "asymmetry": 0.72, "isotope": "43Ca", "quadrupole_coupling_size_MHz": 0.935, "highest_NQR_line_MHz": 0.189}, "Al": {"Vzz_1e21_V_per_m2": -0.29, "asymmetry": 0.5, "Vzz_axis": "along b", "isotope": "27Al", "quadrupole_coupling_size_MHz": 1.01, "highest_NQR_line_MHz": 0.29}, "Sn1": {"Vzz_1e21_V_per_m2": -5.37, "asymmetry": 0.23}, "Sn2": {"Vzz_1e21_V_per_m2": -17.6, "asymmetry": 0.79}}}, "structure": {"cell": {"a": 11.731, "b": 4.712, "c": 10.984, "beta": 116.03}, "sites": [["Ca", "4i", 0.0039, 0, 0.1707], ["Ca", "4i", 0.1763, 0, 0.6044], ["Al", "4i", 0.3044, 0, 0.1562], ["Sn", "4i", 0.339, 0, 0.9218], ["Sn", "4i", 0.4632, 0, 0.6132]], "relaxed_in": "r²SCAN", "starting_structure": "a calculated one from the Alexandria database"}, "ground_state": {"method": "r²SCAN", "program": "dft", "energy_above_hull_meV_per_atom": 45, "magnetic_order": "none"}, "notes_on_the_results": {"notes": ["By Löwdin's projections, Al's p orbital along the axis of Vzz holds 0.74 electrons, and the two across it 0.73 each on average. These counts move charge from anions to cations, so they compare only between sites with like neighbours, and to about 0.03 electron. In our tests an imbalance of under 0.2 electron followed the gradient poorly.", "At Ca1, Ca2, Sn1 and Sn2, a coarser mesh of k-points may change the gradient by up to a quarter, or by 0.04 × 10²¹ V/m² where it is small."]}, "run_times": {"this_property": ["r²SCAN single point with electric field gradients, 2 runs (10 atoms): 16 s (810 k-points) and 35 s (1,512 k-points) on 16 vCPUs (AMD EPYC).", "r²SCAN single point (10 atoms, 384 k-points): 18 s on 16 vCPUs (AMD EPYC).", "Together these used 18 vCPU-minutes."]}}